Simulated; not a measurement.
{"material": "amorphous Ga₂O₃", "defect": "S in place of Ga", "method": "These results are calculated by density functional theory, in the hybrid HSE06 unless a key names another functional. The film is modelled by 6 periodic cells, with no surface, which were chosen from 8 for a low energy and a wide gap. First the learned potential PET-MAD-S 1.6 quenched them from the melt at about 50 K/ps, with springs to keep hot anions from pairing. r²SCAN then aged each by keeping whichever of over 100 local disturbances lowered it, and r²SCAN+rVV10 relaxed it to zero stress. Plain r²SCAN then relaxed its atoms once more. Each site is a random Ga atom of a cell. The film only relaxes about the defect, and isn't melted or annealed with it, so an impurity that was there during growth may be bonded otherwise. Our plane-wave PAW DFT code relaxed each charge at fixed volume and spin, first in r²SCAN (500 eV) from distorted starts and from the neighbouring charges' structures, and then in HSE06 (450 eV) from the best of those, at the k-point (¼, ¼, ¼), with Γ too for the band edges. Spin–orbit coupling and zero-point motion are left out. Charged cells have Kumagai and Oba's correction, and vertical levels that of Gake et al., both in our own code, with the film's dielectric constants from perturbation theory in r²SCAN, at Γ in one to three of its cells.", "known_error": "In our tests, mostly on vacancies, H and main-group guests in oxides and nitrides, a site's thermodynamic level in HSE06 moved by 0.05 eV in VASP at the same structures (root mean square), by 0.2 in a cell four times as large, and by 0.2 with 60% more starts, which moved a mean of six sites by 0.1. Most hardly moved, and a few by 1 eV or more. Those starts moved HSE06's vertical levels by 0.4 eV, and formation energies in both HSE06 and r²SCAN by 0.2, apart from two sites in Si₃N₄. Where we compared them, HSE06's gaps of such cells lay from about 1.5 eV under measured ones (SiO₂ and AlN) to about 1 over (Nb₂O₅), so whether a level near an edge is in a real film's gap isn't settled.", "check_against_measurements": "In HSE06, eleven vertical levels in amorphous oxides were 0.9 eV from measured absorption, photoemission and detrapping energies (root mean square), which misses our bar of 0.6, though an absorption also has the attraction that these leave out. The error in a change was 1.2 eV, against 2.1 for predicting none. HSE06's thermodynamic levels in two silicate glasses failed against redox potentials in melts: under 80% of pairs were in order, and changes were worse than predicting none. A melt compensates each charge and these cells don't, and the errors follow the defect's charge, by about 1 eV for each unit.", "definitions": "A level is the Fermi level at which two relaxed charges are equal in energy, whatever barrier lies between them. A vertical level keeps the atoms of its first charge, and has no attraction between electron and hole. Each method's edges are its own highest filled and lowest empty levels of the same cell with nothing added. They can be tail states, and they and the film's own traps can lie on the miscoordinated atoms that a fast quench leaves. U is the level at which a charge gains an electron less that at which it loses one. It is given only at sites where every carrier is on or beside the defect, and the spin on the S changes in both steps with no bond between anions made or broken, so its mean needn't be the difference of the mean levels. A carrier counts as spread if under about half of it lies in a sphere of 15 atoms' volume. So small a cell can't hold a shallow, hydrogen-like state. A state with no unpaired electron is spin-restricted. Each method has its own state of each charge, which is the lowest that it found, except that one with a spread carrier has to be 0.7 eV lower to count, and one with a carrier trapped elsewhere 0.5 eV. Charges that weren't tried can be lower, as the film itself can trap further carriers. A bond is any contact within 0.45 Å of the covalent radii's sum that no third atom bridges at over 80°. Formation energies have the Fermi level at the method's own valence edge, and exchange atoms with orthorhombic S₈ and α-Ga. They leave out what the glass itself gained, where undoing the defect shows a gain. If the S held all the change, its formal valence would be the charge plus 3. An atom's spin or share is that in its Voronoi cell.", "charges_tried": ["+3", "+2", "+1", "0"], "site": "4 of 6", "place_angstrom": [6.19, 9.57, 7.2], "bonds_of_the_Ga_that_was_there_in_r2scan": "O at 1.85, O at 1.89, O at 1.90, O at 1.97, O at 2.05 Å", "the_host_cells_atoms_by_number_of_bonds_in_r2scan": {"Ga": {"4": 15, "5": 23, "6": 4}, "O": {"3": 53, "4": 10}}, "structure_before_relaxing_made_from_the_r2scan_host": {"lattice_angstrom": [[10.569, -0.073, -0.268], [-0.071, 10.594, 0.08], [-0.266, 0.076, 10.57]], "positions_angstrom": {"Ga1": [5.75, 8.42, 4.75], "Ga2": [0.6, 3.63, 4.98], "Ga3": [1.84, 9.27, 3.07], "Ga4": [3.6, 7.51, 6.93], "Ga5": [1.08, 9.78, 0.24], "Ga6": [9.38, 9.26, 2.07], "Ga7": [5.06, 2.81, 3.34], "Ga8": [3.12, 1.49, 0.92], "Ga9": [7.86, 6.61, 6.37], "Ga10": [5.91, 2.19, 6.37], "Ga11": [7.28, 0.48, 4.23], "Ga12": [10.01, 6.97, 4.43], "Ga13": [1.47, 3.83, 9.96], "Ga14": [7.93, 7.07, 0.19], "Ga15": [7.8, 3.69, 4.24], "Ga16": [5.35, 0.47, 9.79], "Ga17": [3.54, 5.74, 9.87], "Ga18": [9.54, 4.31, 1.7], "Ga19": [6.12, 4.52, 1.06], "Ga20": [9.98, 2.07, 9.99], "Ga21": [9.15, 9.82, 6.56], "Ga22": [0.94, 1.61, 7.55], "Ga23": [0.95, 8.21, 8.66], "Ga24": [3.84, 2.69, 8.31], "Ga25": [8.58, 10.05, 9.67], "Ga26": [7.16, 2.46, 9.34], "Ga27": [0.76, 6.53, 0.89], "Ga28": [4.34, 7.13, 2.34], "Ga29": [9.33, 5.62, 9.03], "Ga30": [4.71, 10.16, 2.38], "Ga31": [2.49, 4.43, 2.23], "Ga32": [7.83, 1.65, 1.48], "Ga33": [2.11, 6.01, 4.49], "Ga34": [7.45, 6.41, 3.06], "Ga35": [10.12, 1.03, 3.78], "Ga36": [4.97, 4.96, 5.73], "Ga37": [6.31, 5.44, 8.51], "Ga38": [8.95, 3.47, 7.28], "Ga39": [2.84, 1.27, 5.24], "Ga40": [1.12, 9.18, 5.79], "Ga41": [4.0, 8.6, 9.93], "O42": [0.43, -0.04, 6.88], "O43": [8.92, 7.64, 2.99], "O44": [-0.41, 0.32, 0.46], "O45": [7.54, 6.81, 8.97], "O46": [5.89, 4.25, 4.35], "O47": [6.12, 6.02, 6.78], "O48": [4.56, 4.07, 2.01], "O49": [2.29, 5.37, 0.38], "O50": [9.59, 3.0, 3.75], "O51": [5.73, 6.98, 3.63], "O52": [3.86, 1.63, 9.93], "O53": [7.19, 0.71, 10.33], "O54": [4.38, 1.34, 2.3], "O55": [2.17, 10.56, 1.52], "O56": [2.04, 2.95, 1.13], "O57": [0.43, 5.53, 5.16], "O58": [4.7, 8.76, 6.19], "O59": [2.31, 4.08, 4.12], "O60": [7.86, 4.58, 2.51], "O61": [4.3, 7.1, 0.54], "O62": [6.68, 6.37, 1.3], "O63": [6.91, 2.1, 3.29], "O64": [10.26, 9.3, 9.02], "O65": [3.53, 6.12, 5.72], "O66": [3.68, 8.76, 2.95], "O67": [2.22, 9.07, 9.74], "O68": [0.75, 8.31, 1.51], "O69": [6.37, 0.44, 5.93], "O70": [5.17, 9.58, 8.74], "O71": [8.52, 0.3, 2.54], "O72": [7.92, 9.82, 7.95], "O73": [8.43, 8.77, 0.51], "O74": [5.74, 1.76, 8.3], "O75": [0.14, 10.06, 3.44], "O76": [9.33, 5.82, 0.39], "O77": [2.75, 1.69, 7.1], "O78": [1.07, 1.89, 9.39], "O79": [8.8, 1.91, 8.52], "O80": [5.22, 4.94, 9.88], "O81": [4.89, 3.67, 7.04], "O82": [0.3, 6.75, 9.53], "O83": [6.77, 2.88, 0.52], "O84": [4.49, 2.01, 4.93], "O85": [3.97, 7.07, 8.64], "O86": [7.25, 8.35, 5.93], "O87": [0.05, 3.09, 6.8], "O88": [1.87, 8.08, 7.09], "O89": [2.86, 4.19, 8.85], "O90": [5.04, 9.78, 0.63], "O91": [2.44, 10.11, 4.85], "O92": [8.91, 0.4, 5.08], "O93": [0.57, 5.19, 2.26], "O94": [6.11, 9.78, 3.55], "O95": [9.38, 2.64, 0.97], "O96": [9.92, 8.24, 5.85], "O97": [7.6, 4.12, 8.68], "O98": [9.11, 5.48, 7.18], "O99": [8.26, 5.86, 4.7], "O100": [1.15, 1.82, 4.69], "O101": [10.25, 3.99, 9.39], "O102": [7.62, 3.04, 6.01], "O103": [1.25, 7.81, 4.33], "O104": [2.91, 6.18, 2.83], "S105": [6.19, 9.57, 7.2]}}, "gap_in_hse06_ev": 3.67, "gap_in_r2scan_ev": 2.52, "levels": [{"charges": "+3/+2", "above_valence_edge_in_hse06_ev": 3.7, "below_conduction_edge_in_hse06_ev": -0.03, "above_valence_edge_in_r2scan_ev": 2.6, "notes_on_hse06": ["Here it lies above the conduction edge, so charge +2 is at best metastable."]}, {"charges": "+2/+1", "above_valence_edge_in_hse06_ev": 1.26, "below_conduction_edge_in_hse06_ev": 2.42, "above_valence_edge_in_r2scan_ev": 0.55}, {"charges": "+1/0", "above_valence_edge_in_hse06_ev": 3.8, "below_conduction_edge_in_hse06_ev": -0.13, "above_valence_edge_in_r2scan_ev": 2.8, "notes_on_hse06": ["Here it lies above the conduction edge, so charge 0 is at best metastable."]}, {"charges": "+3/+1", "above_valence_edge_in_hse06_ev": 2.48, "below_conduction_edge_in_hse06_ev": 1.19, "above_valence_edge_in_r2scan_ev": 1.58}], "vertical_levels": [{"from_charge": "+2", "to_charge": "+3", "above_valence_edge_in_hse06_ev": -0.49, "below_conduction_edge_in_hse06_ev": 4.17, "notes_on_hse06": ["Here it lies within the valence band."]}, {"from_charge": "+2", "to_charge": "+1", "above_valence_edge_in_hse06_ev": 2.94, "below_conduction_edge_in_hse06_ev": 0.73}, {"from_charge": "+1", "to_charge": "+2", "above_valence_edge_in_hse06_ev": -0.03, "below_conduction_edge_in_hse06_ev": 3.71, "notes_on_hse06": ["Here it lies within the valence band."]}, {"from_charge": "0", "to_charge": "+1", "above_valence_edge_in_hse06_ev": 0.55, "below_conduction_edge_in_hse06_ev": 3.13}], "u_by_charge_in_hse06_ev": {"+2": -2.44, "+1": 2.54}, "states_in_hse06": [{"charge": "+3", "unpaired_electrons": 0, "lowest_of_the_charges_tried_at_fermi_levels": "below 2.48 eV", "formation_energy_in_r2scan_ev": -0.85, "correction_included_in_hse06_ev": 1.09, "bonds_of_the_added_S": "O at 1.45, O at 1.47, O at 1.48, O at 1.48 Å", "unpaired_electrons_tried_in_either_method": [0], "starts": {"HSE06": 1, "r²SCAN": 9}, "largest_force_ev_per_angstrom": 0.011, "relaxed_positions_of_atoms_that_moved_over_0.15_angstrom": {"Ga1": [4.86, 8.63, 4.67], "Ga4": [3.22, 7.25, 7.1], "Ga5": [1.17, 9.86, 0.46], "Ga8": [3.26, 1.61, 0.86], "Ga9": [8.13, 6.46, 6.41], "Ga10": [5.91, 2.46, 6.34], "Ga11": [7.28, 0.34, 4.01], "Ga14": [7.75, 7.02, 0.25], "Ga16": [5.33, 0.51, 9.6], "Ga21": [9.36, 9.7, 6.56], "Ga23": [0.57, 8.19, 8.71], "Ga27": [0.93, 6.56, 1.01], "Ga28": [4.44, 6.94, 2.43], "Ga29": [9.21, 5.54, 9.18], "Ga30": [4.59, 10.14, 2.2], "Ga33": [2.16, 5.85, 4.54], "Ga34": [7.36, 6.43, 3.25], "Ga36": [5.15, 5.2, 5.67], "Ga39": [2.89, 1.52, 5.14], "Ga40": [1.81, 9.28, 5.9], "Ga41": [3.59, 8.54, 10.09], "O42": [0.65, -0.11, 6.69], "O44": [-0.3, 0.2, 0.21], "O47": [6.32, 6.15, 6.75], "O51": [5.58, 6.99, 3.97], "O53": [7.16, 0.59, 10.15], "O54": [4.58, 1.38, 2.14], "O55": [2.45, 10.57, 1.55], "O58": [3.66, 8.69, 6.06], "O61": [4.1, 7.1, 0.67], "O62": [6.5, 6.53, 1.56], "O64": [9.69, 9.25, 8.38], "O65": [3.47, 5.95, 5.84], "O67": [1.89, 9.15, 9.68], "O68": [0.9, 8.35, 1.61], "O69": [6.13, 0.45, 6.04], "O70": [5.27, 9.84, 8.13], "O71": [8.18, 0.06, 2.36], "O72": [7.59, 10.05, 7.66], "O73": [8.54, 8.65, 0.46], "O74": [5.73, 1.9, 8.23], "O75": [0.06, 10.27, 3.17], "O76": [8.88, 5.55, 0.39], "O77": [2.83, 1.8, 7.02], "O80": [5.34, 5.09, 9.98], "O81": [4.98, 3.93, 7.08], "O82": [0.02, 6.88, 9.84], "O84": [4.59, 2.12, 4.91], "O85": [3.85, 7.18, 8.78], "O86": [6.27, 8.72, 6.2], "O88": [1.47, 7.85, 7.18], "O90": [4.94, 9.72, 0.34], "O91": [2.56, 10.4, 4.57], "O92": [8.85, 0.2, 5.02], "O94": [5.8, 9.87, 3.66], "O95": [9.39, 2.48, 0.99], "O96": [9.17, 7.94, 5.92], "O98": [9.28, 5.37, 7.31], "O99": [8.27, 5.68, 4.7], "O103": [1.17, 8.09, 4.51], "S105": [6.26, 9.9, 7.04]}}, {"charge": "+2", "unpaired_electrons": 1, "carriers": "on or beside the defect", "formation_energy_in_r2scan_ev": 1.75, "correction_included_in_hse06_ev": 0.4, "bonds_of_the_added_S": "O at 1.48, O at 1.50, O at 1.54, O at 2.13 Å", "atoms_with_most_spin": [{"atom": "O70", "spin": 0.37, "from_the_added_atom_angstrom": 2.1, "bonds": "Ga at 1.85, Ga at 1.93, S at 2.13 Å"}, {"atom": "S105", "spin": 0.3}, {"atom": "O69", "spin": 0.11, "from_the_added_atom_angstrom": 1.5, "bonds": "S at 1.54, Ga at 2.01, Ga at 2.10 Å"}], "unpaired_electrons_tried_in_either_method": [1], "starts": {"HSE06": 1, "r²SCAN": 24}, "largest_force_ev_per_angstrom": 0.043, "relaxed_positions_of_atoms_that_moved_over_0.15_angstrom": {"Ga1": [4.88, 8.6, 4.69], "Ga4": [3.2, 7.21, 7.07], "Ga5": [1.21, 9.84, 0.44], "Ga8": [3.24, 1.61, 0.92], "Ga9": [8.11, 6.46, 6.42], "Ga10": [5.94, 2.44, 6.38], "Ga11": [7.28, 0.36, 4.07], "Ga14": [7.75, 7.01, 0.23], "Ga21": [9.36, 9.7, 6.58], "Ga23": [0.61, 8.21, 8.73], "Ga27": [0.96, 6.58, 1.01], "Ga29": [9.22, 5.56, 9.17], "Ga30": [4.55, 10.2, 2.34], "Ga34": [7.35, 6.44, 3.23], "Ga35": [10.2, 1.04, 3.93], "Ga36": [5.13, 5.16, 5.7], "Ga39": [2.91, 1.52, 5.18], "Ga40": [1.82, 9.27, 5.91], "Ga41": [3.81, 8.63, 9.92], "O42": [0.66, -0.11, 6.7], "O44": [-0.3, 0.17, 0.22], "O47": [6.31, 6.15, 6.75], "O51": [5.58, 7.03, 3.88], "O55": [2.37, 10.61, 1.6], "O58": [3.67, 8.68, 6.08], "O61": [4.14, 7.18, 0.58], "O62": [6.51, 6.51, 1.52], "O64": [9.7, 9.25, 8.38], "O65": [3.46, 5.95, 5.78], "O67": [1.95, 9.14, 9.68], "O68": [0.89, 8.36, 1.61], "O71": [8.18, 0.07, 2.4], "O72": [7.53, 9.98, 7.73], "O73": [8.52, 8.66, 0.46], "O75": [0.05, 10.26, 3.21], "O76": [8.89, 5.55, 0.38], "O80": [5.33, 5.06, 9.98], "O81": [5.01, 3.93, 7.14], "O82": [0.04, 6.89, 9.83], "O84": [4.6, 2.17, 4.99], "O85": [3.83, 7.07, 8.71], "O86": [6.31, 8.74, 6.13], "O88": [1.45, 7.84, 7.17], "O91": [2.55, 10.41, 4.6], "O92": [8.89, 0.21, 5.04], "O94": [5.79, 9.9, 3.71], "O95": [9.4, 2.48, 1.0], "O96": [9.17, 7.94, 5.93], "O98": [9.27, 5.37, 7.31], "O99": [8.27, 5.71, 4.7], "O100": [1.15, 1.89, 4.82], "O103": [1.18, 8.07, 4.51], "S105": [6.21, 9.93, 7.01]}}, {"charge": "+1", "unpaired_electrons": 0, "carriers": "on or beside the defect", "lowest_of_the_charges_tried_at_fermi_levels": "above 2.48 eV", "formation_energy_in_r2scan_ev": 2.3, "correction_included_in_hse06_ev": 0.03, "bonds_of_the_added_S": "O at 1.52, O at 1.54, O at 1.57 Å", "other_minima": [{"uncorrected_energy_over_this_in_hse06_ev": 0.11, "unpaired_electrons": 0}], "unpaired_electrons_tried_in_either_method": [0, 2], "starts": {"HSE06": 2, "r²SCAN": 43}, "largest_force_ev_per_angstrom": 0.022, "relaxed_positions_of_atoms_that_moved_over_0.15_angstrom": {"Ga1": [5.0, 8.62, 4.7], "Ga4": [3.32, 7.27, 7.09], "Ga5": [1.15, 9.82, 0.43], "Ga9": [8.13, 6.48, 6.39], "Ga10": [5.97, 2.48, 6.36], "Ga11": [7.35, 0.36, 4.05], "Ga12": [10.07, 7.11, 4.44], "Ga14": [7.76, 7.0, 0.2], "Ga16": [5.23, 0.35, 9.69], "Ga21": [9.4, 9.7, 6.56], "Ga23": [0.63, 8.15, 8.71], "Ga25": [8.47, 9.97, 9.57], "Ga27": [0.91, 6.56, 0.99], "Ga29": [9.18, 5.53, 9.16], "Ga30": [4.58, 10.23, 2.37], "Ga34": [7.37, 6.46, 3.2], "Ga35": [10.25, 1.05, 3.88], "Ga36": [5.16, 5.2, 5.68], "Ga39": [2.93, 1.53, 5.18], "Ga40": [1.88, 9.28, 5.92], "Ga41": [3.78, 8.62, 9.98], "O42": [0.7, -0.11, 6.71], "O44": [-0.34, 0.17, 0.19], "O47": [6.33, 6.2, 6.71], "O51": [5.61, 7.04, 3.86], "O53": [7.14, 0.59, 10.12], "O55": [2.34, 10.59, 1.56], "O58": [3.75, 8.69, 6.04], "O61": [4.14, 7.15, 0.59], "O62": [6.53, 6.51, 1.5], "O64": [9.76, 9.21, 8.38], "O65": [3.5, 5.99, 5.78], "O67": [1.89, 9.03, 9.76], "O69": [6.54, 0.65, 5.83], "O70": [4.58, 9.61, 8.73], "O71": [8.2, 0.06, 2.35], "O72": [7.7, 10.03, 7.6], "O73": [8.52, 8.65, 0.4], "O74": [5.7, 1.83, 8.17], "O75": [0.08, 10.28, 3.15], "O76": [8.93, 5.57, 0.39], "O77": [2.85, 1.83, 7.05], "O80": [5.34, 5.03, 9.98], "O81": [5.06, 4.0, 7.16], "O82": [0.03, 6.82, 9.79], "O84": [4.61, 2.21, 5.01], "O86": [6.51, 8.86, 5.96], "O88": [1.55, 7.86, 7.17], "O91": [2.56, 10.43, 4.61], "O92": [8.99, 0.19, 4.97], "O94": [5.83, 9.93, 3.69], "O95": [9.4, 2.47, 0.98], "O96": [9.25, 7.92, 5.93], "O98": [9.27, 5.36, 7.29], "O103": [1.21, 8.09, 4.5], "S105": [6.32, 10.03, 6.9]}}, {"charge": "0", "unpaired_electrons": 1, "carriers": "on or beside the defect", "formation_energy_in_r2scan_ev": 5.1, "bonds_of_the_added_S": "O at 1.56, O at 1.56 Å", "atoms_with_most_spin": [{"atom": "S105", "spin": 0.62}, {"atom": "O72", "spin": 0.15, "from_the_added_atom_angstrom": 1.6, "bonds": "S at 1.56, Ga at 1.95, Ga at 2.12 Å"}, {"atom": "O70", "spin": 0.1, "from_the_added_atom_angstrom": 1.6, "bonds": "S at 1.56, Ga at 2.06, Ga at 2.12 Å"}], "unpaired_electrons_tried_in_either_method": [1], "starts": {"HSE06": 1, "r²SCAN": 38}, "largest_force_ev_per_angstrom": 0.038, "relaxed_positions_of_atoms_that_moved_over_0.15_angstrom": {"Ga1": [5.77, 8.56, 4.89], "Ga4": [3.4, 7.39, 6.92], "Ga5": [1.13, 9.86, 0.54], "Ga6": [9.27, 9.23, 2.21], "Ga8": [3.2, 1.62, 0.93], "Ga21": [8.81, 9.52, 6.38], "Ga23": [0.5, 8.7, 8.45], "Ga25": [8.33, 10.05, 9.71], "Ga29": [9.33, 5.82, 8.98], "Ga41": [3.56, 8.65, 9.98], "O42": [0.62, -0.24, 7.13], "O44": [-0.35, 0.17, 0.14], "O49": [2.13, 5.48, 0.21], "O53": [7.17, 0.8, 10.51], "O54": [4.55, 1.36, 2.19], "O55": [2.23, 10.73, 1.65], "O58": [4.42, 8.59, 6.04], "O61": [4.13, 7.16, 0.58], "O64": [9.15, 9.28, 8.2], "O65": [3.42, 5.89, 5.85], "O67": [1.83, 9.31, 9.69], "O70": [4.35, 9.78, 8.44], "O72": [6.55, 9.59, 9.06], "O82": [0.02, 7.24, 9.56], "O83": [6.89, 3.03, 0.53], "O85": [3.79, 7.19, 8.69], "O88": [1.69, 7.98, 7.17], "O90": [4.88, 9.77, 0.5], "O96": [9.98, 8.25, 5.69], "O100": [1.13, 1.74, 4.83], "O101": [10.18, 4.11, 9.22], "S105": [5.66, 9.17, 7.86]}}]}